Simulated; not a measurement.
{"material": "amorphous HfO₂", "defect": "interstitial Ag", "method": "These results are calculated by density functional theory, in the hybrid HSE06 unless a key names another functional. The film is modelled by 6 periodic cells, with no surface, which were chosen from 12 for a low energy and a wide gap. First the learned potential PET-MAD-S 1.6 quenched them from the melt at about 70 K/ps, with springs to keep hot anions from pairing. r²SCAN then aged each by keeping whichever of over 100 local disturbances lowered it, and r²SCAN+rVV10 relaxed it to zero stress. Plain r²SCAN then relaxed its atoms once more. Each site is a random hollow of a cell. The film only relaxes about the defect, and isn't melted or annealed with it, so an impurity that was there during growth may be bonded otherwise. The search can move the defect by a bond or more, and to another place at each charge. Our plane-wave PAW DFT code relaxed each charge at fixed volume and spin, first in r²SCAN (500 eV) from distorted starts and from the neighbouring charges' structures, and then in HSE06 (450 eV) from the best of those, and at some sites also from the bond that two holes make in the cell with nothing added, at Γ. Spin–orbit coupling and zero-point motion are left out. Charged cells have Kumagai and Oba's correction, and vertical levels that of Gake et al., both in our own code, with the film's dielectric constants from perturbation theory in r²SCAN, at Γ in one to three of its cells. A carrier that is trapped away from the defect gets a point charge of its own, even in a neutral cell. Where such a neutral has one pair and no spin, the defect's point charge is shifted by the dipole of the ions' moves. With a distant carrier the correction is rough, and can be off by more than the error stated below.", "known_error": "In our tests, mostly on vacancies, H and main-group guests in oxides and nitrides, a site's thermodynamic level in HSE06 moved by 0.05 eV in VASP at the same structures (root mean square), by 0.2 in a cell four times as large, and by 0.2 with 60% more starts, which moved a mean of six sites by 0.1. Most hardly moved, and a few by 1 eV or more. Those starts moved HSE06's vertical levels by 0.4 eV, and formation energies in both HSE06 and r²SCAN by 0.2, apart from two sites in Si₃N₄. Where we compared them, HSE06's gaps of such cells lay from about 1.5 eV under measured ones (SiO₂ and AlN) to about 1 over (Nb₂O₅), so whether a level near an edge is in a real film's gap isn't settled.", "check_against_measurements": "In HSE06, eleven vertical levels in amorphous oxides were 0.9 eV from measured absorption, photoemission and detrapping energies (root mean square), which misses our bar of 0.6, though an absorption also has the attraction that these leave out. The error in a change was 1.2 eV, against 2.1 for predicting none. HSE06's thermodynamic levels in two silicate glasses failed against redox potentials in melts: under 80% of pairs were in order, and changes were worse than predicting none. A melt compensates each charge and these cells don't, and the errors follow the defect's charge, by about 1 eV for each unit.", "definitions": "A level is the Fermi level at which two relaxed charges are equal in energy, whatever barrier lies between them. A vertical level keeps the atoms of its first charge, and has no attraction between electron and hole. Each method's edges are its own highest filled and lowest empty levels of the same cell with nothing added. They can be tail states, and they and the film's own traps can lie on the miscoordinated atoms that a fast quench leaves. U is the level at which a charge gains an electron less that at which it loses one. It is given only at sites where every carrier is on or beside the defect, and the spin on the Ag changes in both steps with no bond between anions made or broken, so its mean needn't be the difference of the mean levels. A carrier counts as spread if under about half of it lies in a sphere of 15 atoms' volume. So small a cell can't hold a shallow, hydrogen-like state. A state with no unpaired electron is spin-restricted. Each method has its own state of each charge, which is the lowest that it found before any correction, except that one with a spread carrier has to be 0.7 eV lower to count, and one with a carrier trapped elsewhere 0.5 eV. Charges that weren't tried can be lower, as the film itself can trap further carriers. A bond is any contact within 0.45 Å of the covalent radii's sum that no third atom bridges at over 80°. But two cations, or two anions, that have two N or O neighbours in common count as bonded only if they share a filled orbital near the gap. Formation energies have the Fermi level at the method's own valence edge, and exchange atoms with fcc Ag. They leave out what the glass itself gained, where undoing the defect shows a gain. If the Ag held all the change, its formal valence would be the charge.", "charges_tried": ["+3", "+2", "+1", "0", "−1"], "sites": 6, "levels": [{"charges": "+3/+2", "above_valence_edge_in_hse06_ev": {"mean": 1.75, "standard_deviation": 0.51, "sites": 6}, "below_conduction_edge_in_hse06_ev": {"mean": 3.86, "standard_deviation": 0.5, "sites": 6}, "above_valence_edge_by_site_in_hse06_ev": [2.39, 1.14, 1.14, 1.91, 2.11, 1.83], "above_valence_edge_where_all_carriers_are_on_or_beside_the_defect_in_hse06_ev": {"mean": 1.76, "standard_deviation": 0.89, "sites": 2}, "above_valence_edge_in_r2scan_ev": {"mean": 0.74, "standard_deviation": 0.41, "sites": 6}, "notes_on_hse06": ["At 4 of the 6 sites a carrier lies mainly on the film's atoms beyond the defect's first neighbours at charge +3, in a trap that the film has anyway or that the defect made."]}, {"charges": "+2/+1", "above_valence_edge_in_hse06_ev": {"mean": 0.78, "standard_deviation": 0.19, "sites": 6}, "below_conduction_edge_in_hse06_ev": {"mean": 4.84, "standard_deviation": 0.28, "sites": 6}, "above_valence_edge_by_site_in_hse06_ev": [0.66, 0.95, 0.75, 1.03, 0.52, 0.76], "above_valence_edge_in_r2scan_ev": {"mean": 0.25, "standard_deviation": 0.16, "sites": 6}}, {"charges": "+1/0", "above_valence_edge_in_hse06_ev": {"mean": 4.46, "standard_deviation": 0.22, "sites": 6}, "below_conduction_edge_in_hse06_ev": {"mean": 1.15, "standard_deviation": 0.2, "sites": 6}, "above_valence_edge_by_site_in_hse06_ev": [4.76, 4.19, 4.4, 4.29, 4.47, 4.66], "above_valence_edge_in_r2scan_ev": {"mean": 3.63, "standard_deviation": 0.22, "sites": 6}}, {"charges": "0/−1", "above_valence_edge_in_hse06_ev": {"mean": 4.01, "standard_deviation": 0.3, "sites": 6}, "below_conduction_edge_in_hse06_ev": {"mean": 1.6, "standard_deviation": 0.21, "sites": 6}, "above_valence_edge_by_site_in_hse06_ev": [4.29, 3.53, 4.17, 3.77, 4.18, 4.15], "above_valence_edge_in_r2scan_ev": {"mean": 3.19, "standard_deviation": 0.27, "sites": 6}}, {"charges": "+3/+1", "above_valence_edge_in_hse06_ev": {"mean": 1.27, "standard_deviation": 0.23, "sites": 6}, "below_conduction_edge_in_hse06_ev": {"mean": 4.35, "standard_deviation": 0.26, "sites": 6}, "above_valence_edge_by_site_in_hse06_ev": [1.53, 1.04, 0.95, 1.47, 1.32, 1.29], "above_valence_edge_where_all_carriers_are_on_or_beside_the_defect_in_hse06_ev": {"mean": 1.28, "standard_deviation": 0.34, "sites": 2}, "above_valence_edge_in_r2scan_ev": {"mean": 0.5, "standard_deviation": 0.21, "sites": 6}, "notes_on_hse06": ["At 4 of the 6 sites a carrier lies mainly on the film's atoms beyond the defect's first neighbours at charge +3, in a trap that the film has anyway or that the defect made."]}, {"charges": "+1/−1", "above_valence_edge_in_hse06_ev": {"mean": 4.24, "standard_deviation": 0.25, "sites": 6}, "below_conduction_edge_in_hse06_ev": {"mean": 1.38, "standard_deviation": 0.18, "sites": 6}, "above_valence_edge_by_site_in_hse06_ev": [4.53, 3.86, 4.28, 4.03, 4.32, 4.41], "above_valence_edge_in_r2scan_ev": {"mean": 3.41, "standard_deviation": 0.23, "sites": 6}}], "vertical_levels": [{"from_charge": "+3", "to_charge": "+2", "above_valence_edge_in_hse06_ev": {"mean": 2.46, "sites": 1}, "below_conduction_edge_in_hse06_ev": {"mean": 2.97, "sites": 1}, "above_valence_edge_by_site_in_hse06_ev": [null, 2.46, null, null, null, null], "notes_on_hse06": ["At 5 of the 6 sites there is no value, as a carrier lay away from the defect, the orbital nearest the gap wasn't the defect's, the changed state wasn't found on it, or a calculation failed. Any mean leaves such sites out."]}, {"from_charge": "+2", "to_charge": "+3", "above_valence_edge_in_hse06_ev": {"mean": -0.53, "standard_deviation": 0.04, "sites": 2}, "below_conduction_edge_in_hse06_ev": {"mean": 6.02, "standard_deviation": 0.13, "sites": 2}, "above_valence_edge_by_site_in_hse06_ev": [null, -0.5, null, -0.56, null, null], "notes_on_hse06": ["At 4 of the 6 sites there is no value, as a carrier lay away from the defect, the orbital nearest the gap wasn't the defect's, the changed state wasn't found on it, or a calculation failed. Any mean leaves such sites out.", "At 2 of the 6 sites it lies within the valence band."]}, {"from_charge": "+2", "to_charge": "+1", "above_valence_edge_in_hse06_ev": {"mean": 2.04, "standard_deviation": 0.19, "sites": 6}, "below_conduction_edge_in_hse06_ev": {"mean": 3.58, "standard_deviation": 0.28, "sites": 6}, "above_valence_edge_by_site_in_hse06_ev": [1.77, 2.19, 1.89, 2.23, 1.99, 2.18]}, {"from_charge": "+1", "to_charge": "+2", "above_valence_edge_in_hse06_ev": {"mean": -0.2, "standard_deviation": 0.09, "sites": 5}, "below_conduction_edge_in_hse06_ev": {"mean": 5.8, "standard_deviation": 0.17, "sites": 5}, "above_valence_edge_by_site_in_hse06_ev": [-0.23, -0.19, -0.2, -0.07, null, -0.32], "notes_on_hse06": ["At 5 of the 6 sites it lies within the valence band.", "At 1 of the 6 sites there is no value, as a carrier lay away from the defect, the orbital nearest the gap wasn't the defect's, the changed state wasn't found on it, or a calculation failed. Any mean leaves such sites out."]}, {"from_charge": "0", "to_charge": "+1", "above_valence_edge_in_hse06_ev": {"mean": 3.16, "standard_deviation": 0.3, "sites": 6}, "below_conduction_edge_in_hse06_ev": {"mean": 2.45, "standard_deviation": 0.26, "sites": 6}, "above_valence_edge_by_site_in_hse06_ev": [3.43, 2.76, 3.15, 2.89, 3.21, 3.55]}, {"from_charge": "0", "to_charge": "−1", "above_valence_edge_in_hse06_ev": {"mean": 5.14, "standard_deviation": 0.36, "sites": 6}, "below_conduction_edge_in_hse06_ev": {"mean": 0.48, "standard_deviation": 0.3, "sites": 6}, "above_valence_edge_by_site_in_hse06_ev": [5.39, 4.61, 5.21, 4.83, 5.19, 5.6]}, {"from_charge": "−1", "to_charge": "0", "above_valence_edge_in_hse06_ev": {"mean": 2.84, "standard_deviation": 0.26, "sites": 6}, "below_conduction_edge_in_hse06_ev": {"mean": 2.77, "standard_deviation": 0.16, "sites": 6}, "above_valence_edge_by_site_in_hse06_ev": [3.02, 2.43, 3.09, 2.74, 3.07, 2.71]}], "u_by_charge_in_hse06_ev": {"+2": {"mean": -0.19, "sites": 1}, "+1": {"mean": 3.68, "standard_deviation": 0.37, "sites": 6}, "0": {"mean": -0.45, "standard_deviation": 0.16, "sites": 6}}, "states_in_hse06": [{"charge": "+3", "sites_by_where_its_carriers_lie": {"some trapped elsewhere in the film": 4, "on or beside the defect": 2}, "sites_where_it_is_the_lowest_of_the_charges_tried_somewhere_in_the_gap": 6, "sites_by_unpaired_electrons": {"0": 6}, "sites_with_a_new_bond_between_anions": {"O–O": 5}, "the_guests_spin_and_bonds_are_of": "the 2 of these sites with no carrier elsewhere", "bonds_of_the_added_Ag": {"O": {"mean_number": 5.0, "mean_length_angstrom": 2.24}}, "formation_energy_in_r2scan_ev": {"mean": -1.74, "standard_deviation": 0.32, "sites": 6}}, {"charge": "+2", "sites_by_where_its_carriers_lie": {"on or beside the defect": 6}, "sites_where_it_is_the_lowest_of_the_charges_tried_somewhere_in_the_gap": 0, "sites_by_unpaired_electrons": {"1": 6}, "sites_by_element_with_most_spin": {"Ag": 6}, "spin_on_the_added_Ag_where_the_state_has_unpaired_electrons": {"mean": 0.42, "standard_deviation": 0.04, "sites": 6}, "bonds_of_the_added_Ag": {"O": {"mean_number": 4.7, "mean_length_angstrom": 2.24}}, "formation_energy_in_r2scan_ev": {"mean": -1.0, "standard_deviation": 0.46, "sites": 6}}, {"charge": "+1", "sites_by_where_its_carriers_lie": {"on or beside the defect": 6}, "sites_where_it_is_the_lowest_of_the_charges_tried_somewhere_in_the_gap": 6, "sites_by_unpaired_electrons": {"0": 6}, "bonds_of_the_added_Ag": {"O": {"mean_number": 3.7, "mean_length_angstrom": 2.33}}, "formation_energy_in_r2scan_ev": {"mean": -0.74, "standard_deviation": 0.52, "sites": 6}}, {"charge": "0", "sites_by_where_its_carriers_lie": {"on or beside the defect": 6}, "sites_where_it_is_the_lowest_of_the_charges_tried_somewhere_in_the_gap": 0, "sites_by_unpaired_electrons": {"1": 6}, "sites_by_element_with_most_spin": {"Ag": 6}, "spin_on_the_added_Ag_where_the_state_has_unpaired_electrons": {"mean": 0.32, "standard_deviation": 0.04, "sites": 6}, "bonds_of_the_added_Ag": {"O": {"mean_number": 2.7, "mean_length_angstrom": 2.44}, "Hf": {"mean_number": 1.7, "mean_length_angstrom": 2.95}}, "formation_energy_in_r2scan_ev": {"mean": 2.89, "standard_deviation": 0.49, "sites": 6}}, {"charge": "−1", "sites_by_where_its_carriers_lie": {"on or beside the defect": 6}, "sites_where_it_is_the_lowest_of_the_charges_tried_somewhere_in_the_gap": 6, "sites_by_unpaired_electrons": {"0": 6}, "bonds_of_the_added_Ag": {"Hf": {"mean_number": 3.3, "mean_length_angstrom": 2.93}, "O": {"mean_number": 1.3, "mean_length_angstrom": 2.42}}, "formation_energy_in_r2scan_ev": {"mean": 6.08, "standard_deviation": 0.49, "sites": 6}}], "film": {"cells": 6, "atoms_in_a_cell": {"Hf": 36, "O": 72}, "atoms_of_all_its_cells_by_number_of_bonds_in_r2scan": {"Hf": {"5": 4, "6": 77, "7": 113, "8": 20, "9": 2}, "O": {"2": 9, "3": 265, "4": 152, "5": 6}}, "density_in_r2scan_rvv10_g_per_cm3": 9.64, "static_dielectric_constant_in_r2scan": 19.14, "electronic_dielectric_constant_in_r2scan": 4.52, "gap_in_hse06_ev": 5.62, "gap_in_r2scan_ev": 4.49, "cells_found_to_trap_one_hole_stably_with_nothing_added_in_hse06": "6 of 6", "level_of_that_hole_above_valence_edge_in_hse06_ev": {"mean": 1.0, "standard_deviation": 0.14, "sites": 6}, "cells_found_to_trap_one_electron_stably_with_nothing_added_in_hse06": "5 of 5", "level_of_that_electron_above_valence_edge_in_hse06_ev": {"mean": 5.04, "standard_deviation": 0.13, "sites": 5}}, "run_times": ["a batch of r²SCAN relaxations in our DFT code, 142 runs (108 to 109 atoms): 16 to 696 s each on 16 vCPUs (AMD EPYC).", "a batch of HSE06 relaxations in our DFT code, 46 runs (108 to 109 atoms): 45 to 726 s each on 16 vCPUs (AMD EPYC).", "a batch of HSE06 single points in our DFT code, 6 runs (109 atoms): 380 to 628 s each on 16 vCPUs (AMD EPYC).", "a further HSE06 relaxation in our DFT code, 12 runs (109 atoms): 84 to 1,184 s each on 16 vCPUs (Intel Xeon).", "a further r²SCAN relaxation in our DFT code, 11 runs (109 atoms): 30 to 175 s each on 16 vCPUs (Intel Xeon).", "a further r²SCAN relaxation in our DFT code, 2 runs (109 atoms): 301 to 347 s each on 5 vCPUs (Intel Xeon).", "a further r²SCAN relaxation in our DFT code (109 atoms): 191 s on 6 vCPUs (Intel Xeon)."]}